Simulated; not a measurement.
{"formula": "Ca2MgZn3Ge4", "space_group": "P-4m2", "property": "relaxed structure and formation energy", "method": {"name": "r²SCAN", "program": "dft", "known_error": "On alloys and other crystals with few anions or none in our tests, it missed measured formation enthalpies by 0.05 eV per atom and volumes by 1.5% on average. Its competing phases and elements may have used any of our builds. Put on one zero, their energies agreed within 0.13 meV per atom in nine of ten, but about one magnetic run in fifty ended in another state."}, "notes": ["A learned potential took the relaxation's first steps, and DFT finished it. No distortion of lower symmetry was looked for, except any that an order of spins or orbitals brings, so the crystal may be unstable against one.", "The hull is built from a list of measured and predicted phases of these elements, in the same method. Most of those were relaxed by a learned potential and then loosely by DFT, which in a few left the potential's cell as it was.", "The states at the Fermi level are averaged over about 0.1 eV.", "A label such as Zn1 counts that element's sites, in the structure's order.", "Our list of phases has no other structure of this formula, so none was compared."], "structure": {"cell": {"a": 4.282, "c": 10.803}, "sites": [["Ca", "2g", 0, 0.5, 0.2581], ["Mg", "1a", 0, 0, 0], ["Zn", "1b", 0.5, 0.5, 0], ["Zn", "2g", 0, 0.5, 0.6331], ["Ge", "1c", 0.5, 0.5, 0.5], ["Ge", "1d", 0, 0, 0.5], ["Ge", "2g", 0, 0.5, 0.8566]], "relaxed_in": "r²SCAN", "before_relaxation": {"source": "a calculated one from the Alexandria database", "space_group": "P-4m2", "cell": {"a": 4.32, "c": 10.967}, "sites": [["Ca", "2g", 0, 0.5, 0.259], ["Mg", "1a", 0, 0, 0], ["Zn", "1b", 0.5, 0.5, 0], ["Zn", "2g", 0, 0.5, 0.6331], ["Ge", "1c", 0.5, 0.5, 0.5], ["Ge", "1d", 0, 0, 0.5], ["Ge", "2g", 0, 0.5, 0.8567]]}}, "values": {"formation_energy_eV_per_atom": -0.408, "energy_above_hull_meV_per_atom": 28, "cohesive_energy_eV_per_atom": 2.99, "band_gap_eV": 0.0, "states_at_fermi_level_per_eV_per_atom": 0.2, "unenhanced_sommerfeld_coefficient_mJ_per_K2_per_mol_of_atoms": 0.48, "density_g_per_cm3": 4.95, "volume_Å3_per_atom": 19.81, "magnetic_order": "none", "dimensions_of_bonding": 3, "is_polar": false, "nearest_neighbours_Å": {"Zn–Ge": 2.41, "Mg–Ge": 2.64, "Ca–Zn": 3.25}, "neighbours": {"Ca": "6 Zn (4 at 3.25 and 2 at 3.52 Å), 8 Ge (4 at 3.27 and 4 at 3.38 Å) and 2 Mg at 3.52 Å", "Mg": "4 Ge at 2.64 Å, 4 Zn at 3.03 Å and 4 Ca at 3.52 Å", "Zn1": "4 Ge at 2.64 Å, 4 Mg at 3.03 Å and 4 Ca at 3.52 Å", "Zn2": "5 Ge (1 at 2.41 and 4 at 2.58 Å) and 4 Ca at 3.25 Å", "Ge1 and Ge2": "4 Zn at 2.58 Å, 4 Ge at 3.03 Å and 4 Ca at 3.38 Å [distorted cuboctahedron]", "Ge3": "3 Zn (1 at 2.41 and 2 at 2.64 Å), 2 Mg at 2.64 Å and 4 Ca at 3.27 Å"}, "lowest_mixture_of_other_formulas": [{"formula": "CaZnGe", "space_group": "P6_3/mmc", "share_of_atoms": 0.45, "formation_energy_eV_per_atom": -0.624, "structure_is_from": "the Materials Project"}, {"formula": "Ca2Zn6Ge3", "space_group": "P-62m", "share_of_atoms": 0.275, "formation_energy_eV_per_atom": -0.373, "structure_is_from": "OQMD"}, {"formula": "Mg2Ge", "space_group": "Fm-3m", "share_of_atoms": 0.15, "formation_energy_eV_per_atom": -0.351, "structure_is_from": "the Materials Project"}, {"formula": "Ge", "share_of_atoms": 0.125}], "energy_above_that_mixture_meV_per_atom": 28}, "notes_on_the_results": {"notes": ["The formation energy is relative to fcc Ca, hcp Mg, hcp Zn and diamond Ge.", "No lower state came from starting with parallel spins.", "Its electrons could fill whole bands, but these overlap the next by at least 0.76 eV."]}, "run_times": {"relaxation_and_ground_state": ["The learned potential PET-MAD, first guess at the structure, which DFT may not use (10 atoms): 15 s on 4 vCPUs (AMD EPYC).", "r²SCAN single point, 5 runs (10 atoms): from 11 s (192 k-points, light settings) to 34 s (432 k-points) on 4 vCPUs, summing to 1.8 min.", "r²SCAN relaxation (10 atoms, 196 k-points, 5 steps): 13 s on 16 vCPUs (AMD EPYC).", "r²SCAN single point with band energies (10 atoms, 256 k-points, bands at 130 k-points): 12 s on 16 vCPUs (AMD EPYC).", "Together these used 15 vCPU-minutes."]}}